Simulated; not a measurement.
{"molecule": "Cr(PF3)2", "what": "How bis(trifluorophosphine)chromium ionises, takes up an electron and breaks into ions, in the gas", "formula": "CrF6P2", "ligands": {"PF3": "trifluorophosphine"}, "about": "Each species is calculated as one molecule in vacuum, in its lowest form found. Molecules are chosen to fill series, and some have never been made.", "series": ["The ions of M(PF3)2, in the gas", "The ions of Cr(PF3)ₙ, in the gas", "Ions by the loss of PF3 from M(PF3)2, in the gas", "Ions by the loss of PF3 from Cr(PF3)ₙ, in the gas"], "method": {"program": "PySCF 2.15.1, with density fitting. Our own code converges most of its orbitals, by direct minimisation, moves the atoms, and does some of its sums in a faster order.", "structures": "Relaxed in ωB97X-D3(BJ) and def2-TZVP (def2-SVP on C and H past 12 atoms), with core potentials beyond Kr, and with diffuse s and p functions for an anion. Differences of its forces gave the harmonic vibrations. Hirshfeld's charges and spins rest on spherical, spin-restricted Hartree–Fock atoms in their ground configurations, with fractional fillings.", "search": "A neutral's shapes, conformers and spins were searched with the learned potential OrbMol-v2, and then with DFT. Each ion was relaxed in its likely spins, first in def2-SVP, from the neutral's structure, from forms that the potential proposed and, with up to 8 atoms, from stretched and bent ones. It's the lowest form that any start reached, even if its bonds changed. Other isomers weren't searched for, and may lie lower. For Cr(PF3), a low form with other bonds that the search had passed over was then tried in ωB97M-V. Whatever its spin, such a further form is given only if, with the shared terms, it's over 0.05 eV below the first in ωB97M-V, and below it in another functional too.", "energies": "Differences of single points on those structures, with all electrons and scalar relativity (X2C), in x2c-TZVPPall with diffuse s, p and d functions (on H, x2c-TZVPall with a diffuse s). Each electronic state is the lowest found in ωB97X-D3(BJ), and the other methods start from it. Open shells are unrestricted, and so is a singlet where that was found to lower it. The main method is ωB97M-V, whose VV10 term is added after convergence, and B2GP-PLYP is a double hybrid. Each species has the spin that is lowest in ωB97M-V, unless all three other functionals put another lower. PBE0, and r²SCAN more so, tend to spread a hole or an extra electron too widely, which makes such ions too stable. An anion counts only if it holds its electron, in ωB97M-V and at its own structure, since the energy of one that doesn't depends on the basis.", "shared_terms": "Every method's value includes the same spin–orbit shift, from two-component X2C with Boettger's screening, in a split-valence basis, with 30% exact and 70% non-collinear Slater exchange, whose spin part is scaled where a transition metal's spin would otherwise change. In tests that scaling itself lowered a state by up to 0.14 eV (2% of an ionisation energy), and which states had it isn't recorded. The shift can also miss much of a degenerate level's lowering, which matters most in small radicals of heavy metals. Adiabatic values and thresholds are for 0 K, with the same unscaled zero-point energies. Vertical ones have none. An affinity is positive where the anion lies below the neutral.", "neutrals_whose_search_was_refined_in_PBE0-D3(BJ)_in_dft": ["Cr(PF3)2", "PF3"]}, "checks_against_measurements": ["On 24 measured vertical ionisation energies of transition metals' compounds (d⁰ and d¹⁰ halides and oxides, metallocenes and two carbonyls), ωB97M-V is off by a mean of 0.22 eV (2.3%), which passes the limit of 5% that was set beforehand, as do its trends. It had no case like this one, so this counts as unchecked.", "On 23 measured adiabatic ionisation energies of transition metals' compounds (small oxides, carbonyls, Cp compounds and three monofluorides), ωB97M-V is off by a mean of 0.22 eV (2.9%), which passes the limit of 5% that was set beforehand, as do its trends. It had no case like this one, so this counts as unchecked.", "On 36 measured adiabatic electron affinities of transition metals' compounds (mostly oxides and carbonyls, with only two halides), ωB97M-V is off by a mean of 0.20 eV (9.8%), which passes the limit of 12% that was set beforehand, as do its trends. It had no case like this one, so this counts as unchecked.", "On 14 measured vertical detachment energies (two thirds of them of metal halides' closed-shell anions), ωB97M-V is off by a mean of 0.13 eV (2.7%), but that is too few to judge. It gave no value for 1 more. Its mean signed error is -2.0%, and its largest is 0.22 eV. Its differences between related molecules are 17% off, and 5 of the 5 that are clearly not zero have the right sign. The other methods' mean errors are PBE0-D3(BJ) 11.1% on 14, r²SCAN-D4 15.0% on 14, B2GP-PLYP-D3(BJ) 5.4% on 14, CCSD(T) 1.2% on 14.", "On 16 measured thresholds of dissociative ionisation (of halomethanes, three hydrides and three carbonyls), ωB97M-V is off by a mean of 0.25 eV (2.1%), which passes the limit of 3% that was set beforehand, as do its trends. It had no case like this one, so this counts as unchecked.", "Vertical affinities and the other thresholds have no check of their own."], "check_of_the_search": "120 of these molecules, of up to 25 atoms, were drawn at random and calculated again from other starts, with twice the search. Of 63 main-group ones, 59 kept their ionisation energies and adiabatic affinity within 0.05 eV (about 0.5% of an ionisation energy), and in 1 a value changed by over 0.2 eV or only one search found the ion. Of 57 with a transition metal, 54 kept their ionisation energies and adiabatic affinity within 0.05 eV (about 0.5% of an ionisation energy), and in none a value changed by over 0.2 eV or only one search found the ion.", "check_in_a_second_code": "Psi4 1.11 repeated ωB97M-V's single points for 56 small molecules drawn at random, from its own first guess and with no search for the electronic state. Of 99 adiabatic ionisation energies and affinities, 88 agree within 0.02 eV (about 0.2% of an ionisation energy, or 1% of an affinity), and 9 differ by over 0.1 eV. In 8 of those Psi4's total energies are the higher, as they would be if it stopped in a higher state. The median difference is 0.3 meV. ", "doubts": ["Some of these results are doubtful; see the notes after them."], "ionisation": {"vertical_ionisation_energy": {"eV": {"ωB97M-V": 6.7, "PBE0-D3(BJ)": 6.82, "r²SCAN-D4": 6.93, "B2GP-PLYP-D3(BJ)": 6.67}, "agreement": "They agree on its sign, and span 0.26 eV (4% of ωB97M-V's).", "of_which_eV": {"spin–orbit": 0.0}}, "adiabatic_ionisation_energy": {"eV": {"ωB97M-V": 5.46, "PBE0-D3(BJ)": 5.52, "r²SCAN-D4": 5.77, "B2GP-PLYP-D3(BJ)": 5.26}, "agreement": "They agree on its sign, and span 0.51 eV (9% of ωB97M-V's).", "of_which_eV": {"zero-point": 0.02, "spin–orbit": 0.0}}, "the_ion's_relaxation_from_the_neutral's_structure_in_ωB97M-V_eV": -1.26, "the_orbital_that_is_emptied_in_ωB97M-V": {"percent_on": {"Cr 3d": 35, "P 3p": 30, "Cr 4s": 13, "F 2p": 10, "beyond the free atoms' filled and partly filled shells": 10}, "rms_radius_Å": 1.9, "without_that_electron_it_is_a": "sextet"}}, "attachment": {"vertical_electron_affinity": {"eV": {"ωB97M-V": 1.13, "PBE0-D3(BJ)": 1.31, "r²SCAN-D4": 1.43, "B2GP-PLYP-D3(BJ)": 1.25}, "agreement": "They agree on its sign, and span 0.30 eV (27% of ωB97M-V's).", "of_which_eV": {"spin–orbit": 0.0}}, "adiabatic_electron_affinity": {"eV": {"ωB97M-V": 1.33, "PBE0-D3(BJ)": 1.5, "r²SCAN-D4": 1.64, "B2GP-PLYP-D3(BJ)": 1.42}, "agreement": "They agree on its sign, and span 0.31 eV (23% of ωB97M-V's).", "of_which_eV": {"zero-point": 0.03, "spin–orbit": 0.0}}, "anion's_vertical_detachment_energy": {"eV": {"ωB97M-V": 1.5, "PBE0-D3(BJ)": 1.7, "r²SCAN-D4": 1.82, "B2GP-PLYP-D3(BJ)": 1.63}, "agreement": "They agree on its sign, and span 0.32 eV (21% of ωB97M-V's).", "of_which_eV": {"spin–orbit": 0.0}}, "the_ion's_relaxation_from_the_neutral's_structure_in_ωB97M-V_eV": -0.17, "the_extra_electron's_orbital_in_the_relaxed_anion_in_ωB97M-V": {"percent_on": {"Cr 4s": 58, "P 3s": 9, "Cr 3d": 9, "P 3p": 8, "beyond the free atoms' filled and partly filled shells": 14}, "rms_radius_Å": 2.2, "without_that_electron_it_is_a": "quintet"}}, "breaking": {"a_threshold_is": "The least energy that an electron has to bring, for two parts at rest in their lowest forms. An ion can appear later than that, since no barrier or rate of breaking is calculated, and attachment happens only at the molecule's resonances, which aren't calculated either. A negative threshold means that the step gives out energy. To break a bond into neutrals or an ion pair, an electron usually has to excite the molecule first, which can take several eV more than the energy given. Only the breaks that are listed were calculated, and another, such as one within a ligand or the loss of H2 or HX, may need less.", "breaks": [{"parts": [{"species": "Cr(PF3)", "name": "(trifluorophosphine)chromium", "spins": {"Cr(PF3)": "septet", "Cr(PF3)⁺": "sextet", "Cr(PF3)⁻": "sextet"}, "in_ωB97M-V_eV": {"adiabatic ionisation energy": 5.93, "adiabatic electron affinity": 0.82}}, {"species": "PF3", "name": "phosphorus trifluoride", "spins": {"PF3": "singlet", "PF3⁺": "doublet", "PF3⁻": "doublet"}, "in_ωB97M-V_eV": {"adiabatic ionisation energy": 11.4, "adiabatic electron affinity": -0.36}}], "thresholds": [{"bond dissociation energy at 0 K": "Cr(PF3)2 → Cr(PF3) + PF3", "eV": {"ωB97M-V": 0.31, "PBE0-D3(BJ)": 0.32, "r²SCAN-D4": 0.47, "B2GP-PLYP-D3(BJ)": 0.24}, "agreement": "They agree on its sign, and span 0.23 eV (74% of ωB97M-V's).", "of_which_eV": {"zero-point": -0.06, "spin–orbit": 0.0}}, {"dissociative ionisation": "e⁻ + Cr(PF3)2 → Cr(PF3)⁺ + PF3 + 2 e⁻", "eV": {"ωB97M-V": 6.25, "PBE0-D3(BJ)": 6.48, "r²SCAN-D4": 6.83, "B2GP-PLYP-D3(BJ)": 6.17}, "agreement": "They agree on its sign, and span 0.66 eV (11% of ωB97M-V's).", "of_which_eV": {"zero-point": -0.03, "spin–orbit": 0.0}, "dissociation_energy_of_Cr(PF3)2⁺_into_these_in_ωB97M-V_eV": 0.79}, {"dissociative ionisation": "e⁻ + Cr(PF3)2 → Cr(PF3) + PF3⁺ + 2 e⁻", "eV": {"ωB97M-V": 11.71, "PBE0-D3(BJ)": 11.51, "r²SCAN-D4": 11.49, "B2GP-PLYP-D3(BJ)": 11.49}, "agreement": "They agree on its sign, and span 0.22 eV (2% of ωB97M-V's).", "of_which_eV": {"zero-point": -0.03, "spin–orbit": 0.0}, "dissociation_energy_of_Cr(PF3)2⁺_into_these_in_ωB97M-V_eV": 6.25}, {"dissociative attachment": "e⁻ + Cr(PF3)2 → Cr(PF3)⁻ + PF3", "eV": {"ωB97M-V": -0.5, "PBE0-D3(BJ)": -0.31, "r²SCAN-D4": -0.17, "B2GP-PLYP-D3(BJ)": -0.4}, "agreement": "They agree on its sign, and span 0.33 eV (66% of ωB97M-V's).", "of_which_eV": {"zero-point": -0.09, "spin–orbit": 0.0}, "dissociation_energy_of_Cr(PF3)2⁻_into_these_in_ωB97M-V_eV": 0.82}, {"dissociative attachment": "e⁻ + Cr(PF3)2 → Cr(PF3) + PF3⁻", "eV": {"ωB97M-V": 0.67, "PBE0-D3(BJ)": 0.53, "r²SCAN-D4": 0.64, "B2GP-PLYP-D3(BJ)": 0.58}, "agreement": "They agree on its sign, and span 0.14 eV (21% of ωB97M-V's).", "of_which_eV": {"zero-point": -0.14, "spin–orbit": 0.0}, "dissociation_energy_of_Cr(PF3)2⁻_into_these_in_ωB97M-V_eV": 2.0}, {"ion pair": "e⁻ + Cr(PF3)2 → Cr(PF3)⁺ + PF3⁻ + e⁻", "eV": {"ωB97M-V": 6.61, "PBE0-D3(BJ)": 6.68, "r²SCAN-D4": 7.0, "B2GP-PLYP-D3(BJ)": 6.52}, "agreement": "They agree on its sign, and span 0.48 eV (7% of ωB97M-V's).", "of_which_eV": {"zero-point": -0.12, "spin–orbit": 0.0}}]}], "notes": ["In ωB97M-V the lowest dissociative ionisation here is e⁻ + Cr(PF3)2 → Cr(PF3)⁺ + PF3 + 2 e⁻, at 6.25 eV. It's the lowest in the other methods too.", "In ωB97M-V the lowest dissociative attachment here is e⁻ + Cr(PF3)2 → Cr(PF3)⁻ + PF3, at -0.50 eV. It's the lowest in the other methods too."]}, "structures": [{"species": "Cr(PF3)2", "spin": "quintet", "⟨S²⟩_in_ωB97M-V": 6.28, "in_ωB97X-D3(BJ)": {"parts": [{"part": "Cr", "count": 1, "Hirshfeld_charge_e": 0.25, "Hirshfeld_spin": 3.97}, {"part": "PF3", "count": 2, "distances_Å": {"Cr–P": 2.259}, "Hirshfeld_charge_e": -0.13, "Hirshfeld_spin": 0.01}], "angles_degrees": {"P–Cr–P": [90]}, "zero_point_energy_eV": 0.55, "atoms_Å": "Cr 0.000 0.000 0.000; F 2.694 -1.636 -0.885; P 2.084 -0.816 0.311; F 2.614 -1.806 1.436; F 3.205 0.263 0.543; F -0.077 2.092 -2.788; P 0.732 1.128 -1.816; F 1.325 0.239 -2.970; F 1.913 2.140 -1.577"}}, {"species": "Cr(PF3)2⁺", "spin": "sextet", "⟨S²⟩_in_ωB97M-V": 8.75, "spins_relaxed": ["doublet", "quartet", "sextet"], "starts_relaxed": {"by the learned potential": 22, "by DFT": 4}, "in_ωB97X-D3(BJ)": {"parts": [{"part": "Cr", "count": 1, "Hirshfeld_charge_e": 0.42, "Hirshfeld_spin": 4.75}, {"part": "PF3", "count": 2, "distances_Å": {"Cr–P": 2.52}, "Hirshfeld_charge_e": 0.29, "Hirshfeld_spin": 0.12}], "angles_degrees": {"P–Cr–P": [178]}, "zero_point_energy_eV": 0.568, "atoms_Å": "Cr 0.000 0.000 0.000; F 2.825 2.040 -0.145; P 2.099 1.110 0.844; F 3.240 0.183 1.298; F 1.931 2.024 2.070; F -3.319 -0.095 -1.061; P -2.144 -1.055 -0.798; F -2.787 -2.084 0.149; F -2.081 -1.841 -2.120"}}, {"species": "Cr(PF3)2⁻", "spin": "sextet", "⟨S²⟩_in_ωB97M-V": 8.92, "spins_relaxed": ["doublet", "quartet", "sextet"], "electronic_energies_of_other_low_spins_over_this_one_eV": {"quartet": {"ωB97M-V": 0.42, "PBE0-D3(BJ)": 0.6, "r²SCAN-D4": 0.55, "B2GP-PLYP-D3(BJ)": 0.55, "note": "This is a mixture of spins (⟨S²⟩ is 4.52 in ωB97M-V), so the pure quartet's gap may differ much."}}, "starts_relaxed": {"by the learned potential": 42, "by DFT": 7}, "in_ωB97X-D3(BJ)": {"parts": [{"part": "Cr", "count": 1, "Hirshfeld_charge_e": -0.32, "Hirshfeld_spin": 4.86}, {"part": "PF3", "count": 2, "distances_Å": {"Cr–P": 2.271}, "Hirshfeld_charge_e": -0.34, "Hirshfeld_spin": 0.07}], "angles_degrees": {"P–Cr–P": [83]}, "zero_point_energy_eV": 0.519, "atoms_Å": "Cr 0.000 0.000 0.000; F 2.844 -1.519 -0.959; P 2.141 -0.722 0.235; F 2.788 -1.729 1.340; F 3.258 0.384 0.517; F 0.140 2.113 -2.842; P 0.863 1.100 -1.790; F 1.456 0.212 -2.978; F 2.075 2.121 -1.583"}}], "notes_on_the_results": {"doubts": ["In the reference determinant of B2GP-PLYP-D3(BJ), Cr(PF3)2 is a mixture of spins (⟨S²⟩ is 6.56, against 6.00 for a pure quintet), which makes B2GP-PLYP-D3(BJ) less sure.", "In the reference determinant of B2GP-PLYP-D3(BJ), Cr(PF3)2 at the anion's structure is a mixture of spins (⟨S²⟩ is 6.57, against 6.00 for a pure quintet), which makes B2GP-PLYP-D3(BJ) less sure."]}, "run_times": ["ωB97X-D3(BJ) relaxations of a neutral species, with its vibrations, and its single points in four functionals and with spin–orbit coupling, and its ions at that structure, its Hartree–Fock orbitals and its dipole in small fields, in PySCF (9 atoms): 2,433 s on 8 vCPUs (AMD EPYC).", "search over the ions' shapes, conformers and spins, with the learned potential OrbMol-v2, 3 runs (4 to 9 atoms): 19 to 49 s each on 4 vCPUs (AMD EPYC).", "ωB97X-D3(BJ) relaxations of a cation, with its vibrations, and its single points in four functionals and with spin–orbit coupling, in PySCF (9 atoms): 1,439 s on 8 vCPUs (AMD EPYC).", "ωB97X-D3(BJ) relaxations of an anion, with its vibrations, and its single points in four functionals and with spin–orbit coupling, in PySCF (9 atoms): 4,013 s on 8 vCPUs (AMD EPYC).", "search over shapes, conformers and spins, with the learned potential OrbMol-v2 (5 atoms): 30 s on 4 vCPUs (AMD EPYC).", "ωB97X-D3(BJ) relaxations of a neutral species, with its vibrations, and its single points in four functionals and with spin–orbit coupling, and its ions at that structure, its Hartree–Fock orbitals and its dipole in small fields, in PySCF, 3 runs (4 to 5 atoms): 63 to 2,400 s each on 4 vCPUs (AMD EPYC).", "ωB97X-D3(BJ) relaxations of a cation, with its vibrations, and its single points in four functionals and with spin–orbit coupling, in PySCF, 2 runs (4 to 5 atoms): 135 to 486 s each on 4 vCPUs (AMD EPYC).", "ωB97X-D3(BJ) relaxations of an anion, with its vibrations, and its single points in four functionals and with spin–orbit coupling, in PySCF, 2 runs (4 to 5 atoms): 226 to 961 s each on 4 vCPUs (AMD EPYC)."]}